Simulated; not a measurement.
{"formula": "Mg2ZnAl2", "space_group": "P4/mbm", "property": "orbital make-up of the electronic states", "method": {"name": "r²SCAN, with Löwdin's projections of the states", "program": "our DFT code", "known_error": "In our tests on 61 crystals, our DFT code and VASP agreed within 0.05 eV on a centre and 1 point on a share nine times in ten, but another choice of orbitals often changes a share by 10 to 60% of itself, and typically moves a centre by 0.1 eV, or by 0.3 for an early metal's d and 0.7 for a metal's p."}, "notes": ["Our DFT code projects the states on free atoms' orbitals, made orthogonal by Löwdin's method, and our own script averages over energy, so counts and shares are approximate.", "A shell's centre is the mean energy of the middle 80% of its filled states, over all its element's atoms, and its marks are the means around their 10% and 90% points. Its count includes its share of the bonds, so a formally empty shell has one too.", "In our tests against measurement (in arXiv:1505.05245 and arXiv:2007.11150), r²SCAN put the d states of Zn and Cd 1.6 to 3.2 eV too high.", "Energies are from the Fermi level, and states are counted down to −17 eV. A shell may have gaps between its marks, so its centre is a mean and needn't be a level. Weight in a distant band can pull a mark far out, and the centre too.", "Densities of states are of both spins, and are converged to about 5%, except beside narrow peaks and in dips. Those at the Fermi level are averaged over about 0.1 eV, so beside a steep edge they take in its tail."], "caution": "Some of these results are doubtful; see the notes after them.", "values": {"filled_shells": {"Zn 3d": {"electrons_per_atom": 9.9, "centre_eV": -7.81, "lower_mark_eV": -8.1, "upper_mark_eV": -7.6}, "Al 3p": {"electrons_per_atom": 3.2, "centre_eV": -3.14, "lower_mark_eV": -6.8, "upper_mark_eV": -0.8}}, "states_at_the_fermi_level_per_eV_per_atom": 0.3, "mean_states_per_eV_per_atom_in_ranges_from_the_fermi_level": {"−1.5 to 0 eV": 0.33, "−0.3 to 0 eV": 0.29, "0 to 0.3 eV": 0.3, "0 to 1.5 eV": 0.36}, "shares_at_the_fermi_level_percent": {"Al 3p": 43, "Zn 3d": 1, "the rest": 56}, "states_at_the_fermi_level_per_eV_per_atom_of_its_element": {"Zn 3d": 0.01, "Al 3p": 0.32}}, "structure": {"cell": {"a": 6.58, "c": 4.425}, "sites": [["Mg", "4g", 0.165, 0.665, 0], ["Zn", "2b", 0, 0, 0.5], ["Al", "4h", 0.3604, 0.8604, 0.5]], "relaxed_in": "r²SCAN", "starting_structure": "a calculated one from the Alexandria database"}, "ground_state": {"method": "r²SCAN", "program": "our DFT code", "energy_above_hull_meV_per_atom": 99, "magnetic_order": "none"}, "notes_on_the_results": {"notes": ["Within 1.5 eV of the Fermi level the density of states, per eV and atom and averaged over about 0.1 eV, is highest (0.45) at the upper end of that range. Within 1.5 eV of the Fermi level it is lowest (0.25) at −0.30 eV.", "The rest of the states lies in shells that aren't named, such as most elements' outer s, or in no orbital, as between the atoms. At the Fermi level it is so large that the named shells are a poor description. Most metals' empty p shells aren't projected on, so their neighbours' counts and shares take in part of that weight."]}, "run_times": {"this_property": ["Our DFT code, r²SCAN single point with density of states (10 atoms, 288 k-points, 1,500-point k-mesh for the density of states): 19 s on 16 vCPUs (Intel Xeon)."]}}